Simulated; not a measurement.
{"formula": "NaU3O8", "space_group": "P-62m", "property": "relaxed structure and formation energy", "method": {"name": "r²SCAN+U (U = 1 eV on uranium)", "program": "dft", "known_error": "On oxides and halides of Ce and uranium in our tests, it missed measured formation enthalpies by 0.04 eV per atom on average."}, "notes": ["A learned potential took the relaxation's first steps, and DFT finished it. No distortion of lower symmetry was looked for, except any that an order of spins or orbitals brings, so the crystal may be unstable against one.", "The values with spin–orbit coupling rest on a further run, with no atom moved and the spins started along c. All the others leave it out.", "The hull is built from a list of measured and predicted phases of these elements, in the same method. Most of those were relaxed by a learned potential and then loosely by DFT, which in a few left the potential's cell as it was.", "The energies of the metals with a U, and of O₂, F₂ and Cl₂, each have a shift that is fitted to measured formation enthalpies.", "A label such as O1 counts that element's sites, in the structure's order.", "The formation energy is relative to bcc Na, uranium's fitted energy and O₂'s fitted energy.", "The relaxed crystal is itself among the listed phases, one from the Materials Project.", "The moments on uranium are the spins alone, without the orbital moment, which opposes the spin and is usually as large or larger. The real moments on uranium, and their order, may be quite different, or they may vanish.", "Uranium has no stable isotope, so this crystal is radioactive.", "Its gap is called direct or indirect in the zone of the magnetic cell, which is twice as large as the crystal's primitive cell and folds its bands.", "The formation energy isn't corrected for spin–orbit coupling.", "In our tests on UO₂, CeO₂ and CeF₃, the gap in r²SCAN+U was about 1 to 3 eV too narrow (against the measured gaps in Chen and Kaltsoyannis, J. Phys. Chem. C 126, 11426, 2022; Lukens et al., Chemical Science, 2023; and Itoh et al., Journal of Luminescence, 2009).", "With spin–orbit coupling a gap in r²SCAN+U is usually too narrow, so it needn't be nearer the real one than the gap without.", "r²SCAN+U can choose the wrong magnetic order, or give one to a crystal that really has none."], "caution": "Some of these results are doubtful; see the notes after them.", "values": {"formation_energy_eV_per_atom": -3.31, "energy_above_hull_meV_per_atom": 16, "band_gap_eV": 1.87, "gap_is_direct": true, "least_direct_gap_eV": 1.87, "density_g_per_cm3": 8.26, "volume_Å3_per_atom": 14.49, "magnetic_order": "antiferromagnetic", "kind_of_order_is_decided_in_this_method": true, "net_moment_μB_per_formula_unit": 0.0, "band_gap_with_spin_orbit_eV": 1.54, "dimensions_of_bonding": 3, "is_polar": false, "nearest_neighbours_Å": {"U–O": 2.11, "Na–O": 2.37}, "neighbours": {"Na": "9 O (3 at 2.37 and 6 at 2.68 Å)", "U": "7 O (6 at 2.11 to 2.22 and 1 at 2.77 Å) [distorted UO₇ pentagonal bipyramid]", "O1": "3 U at 2.22 Å", "O2": "2 U at 2.11 Å (174° apart) and 1 Na at 2.37 Å", "O3": "3 U (2 at 2.19 and 1 at 2.77 Å, the nearest two 158° apart) and 2 Na at 2.68 Å"}, "shortest_distances_of_other_pairs_Å": {"Na–U": 3.26, "U–U": 3.84}, "lowest_mixture_of_other_formulas": [{"formula": "U2O5", "space_group": "C2/c", "share_of_atoms": 0.583, "formation_energy_eV_per_atom": -3.477, "structure_is_by_analogy": true}, {"formula": "NaUO3", "space_group": "Pnma", "share_of_atoms": 0.417, "formation_energy_eV_per_atom": -3.117, "structure_is_from": "the Materials Project"}], "energy_above_that_mixture_meV_per_atom": 16}, "structure": {"cell": {"a": 6.904, "c": 4.212}, "sites": [["Na", "1a", 0, 0, 0], ["U", "3g", 0.3596, 0, 0.5], ["O", "2d", "1/3", "2/3", 0.5], ["O", "3f", 0.3439, 0, 0], ["O", "3g", 0.7604, 0, 0.5]], "relaxed_in": "r²SCAN+U (U = 1 eV on uranium)", "before_relaxation": {"source": "a calculated one from the Materials Project", "space_group": "P-62m", "cell": {"a": 6.887, "c": 4.203}, "sites": [["Na", "1a", 0, 0, 0], ["U", "3g", 0.3597, 0, 0.5], ["O", "2d", "1/3", "2/3", 0.5], ["O", "3f", 0.3446, 0, 0], ["O", "3g", 0.7608, 0, 0.5]]}}, "notes_on_the_results": {"notes": ["Through its 9 O, Na shares faces with 2 Na and 6 U, and corners with 6 U. Through its 7 O, U shares faces with 2 Na, edges with 4 U, and corners with 2 Na and 4 U.", "Another structure of this formula, one built by analogy in space group Cmmm, lies 12 meV per atom below the crystal. That structure has a formation energy of −3.322 eV per atom and 12.9 Å³ per atom, and is listed with 12 atoms in its primitive cell. On its own mesh of k-points, that structure's gap is 0.4 eV in r²SCAN+U (a full calculation may find another magnetic order, and a gap that differs by about 1 eV).", "Occupations of the f shells' natural orbitals, out of 1 for each spin, with U = 1 eV on uranium: U, majority 0.99, 0.25, 0.20, 0.18, 0.09 × 2, 0.06 and minority 0.18, 0.15, 0.13, 0.09 × 2, 0.06, 0.01. These 5f orbitals are found without spin–orbit coupling, which would mix them, so the real states are combinations of them.", "The electrons with a U may settle in several states, and this is the lowest that a search found in this cell."]}, "run_times": {"relaxation_and_ground_state": ["r²SCAN+U single point, 16 runs: from 13 s (12 atoms, 45 k-points, light settings) to 3.3 min (12 atoms, 360 k-points, spin-polarised) on 4 vCPUs (Intel Xeon), summing to 20 min.", "r²SCAN+U single point, 4 runs (24 atoms, spin-polarised): from 36 s (40 k-points, light settings) to 92 s (180 k-points) on 16 vCPUs (Intel Xeon), summing to 3.5 min.", "r²SCAN+U search for the lowest filling of the orbitals, 2 runs (spin-polarised, light settings): 30 s (12 atoms, 36 k-points) and 78 s (24 atoms, 18 k-points) on 4 vCPUs (Intel Xeon).", "r²SCAN+U relaxation (12 atoms, 96 k-points, spin-polarised, 6 steps): 2.7 min on 4 vCPUs (Intel Xeon).", "r²SCAN+U single point with band energies, 3 runs (24 atoms, spin-polarised): from 43 s (3×3×3 k-mesh, bands at 10 k-points) to 2.5 min (180 k-points, bands at 59 k-points) on 16 vCPUs (Intel Xeon), summing to 5.1 min.", "r²SCAN+U+SOC single point with band energies, 2 runs (24 atoms, 3×3×3 k-mesh): 3.5 min (bands at 10 k-points) and 30 min (with a search for the band edges over many further k-points) on 16 vCPUs (Intel Xeon).", "Together these used 13 vCPU-hours."]}}